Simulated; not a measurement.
{"formula": "La6NiSn2", "space_group": "Fm-3m", "property": "plasma frequency and Fermi velocity", "method": {"name": "r²SCAN", "program": "The DFT code and BoltzTraP2 26.3.1", "known_error": "In our tests on 28 metals, its plasma frequencies missed the measured ones by 13% in the median and were mostly too high, most of all in the magnets Fe and FeSn, at 1.7 and 2.6 times the measured."}, "notes": ["BoltzTraP2 interpolated the bands from 195 irreducible k-points. The sums over the Fermi surface are at 300 K, without spin–orbit coupling. The plasma frequency is Drude's, unscreened. All electrons are taken to have one mean free path λ, which isn't calculated. Correlations that make electrons heavier are left out."], "caution": "The crystal's structure or ground state is in some doubt; see the notes after the results.", "values": {"plasma_frequency_eV": 2.98, "rms_fermi_velocity_1e5_m_per_s": 3.44, "resistivity_times_mean_free_path_1e-16_ohm_m2": 20.4}, "structure": {"cell": {"a": 10.376}, "sites": [["La", "24e", 0.2564, 0, 0], ["Ni", "4a", 0, 0, 0], ["Sn", "8c", 0.25, 0.25, 0.25]], "relaxed_in": "r²SCAN", "starting_structure": "a calculated one from the Alexandria database"}, "ground_state": {"method": "r²SCAN", "program": "dft", "energy_above_hull_meV_per_atom": 60, "magnetic_order": "none"}, "notes_on_the_results": {"notes": ["On their own k-mesh, these sums have 0.89 states per eV and atom at the Fermi level.", "The remaining notes are on the crystal's structure and ground state.", "Another structure of this formula, one from Alexandria in space group P-62m, lies 33 meV per atom below the crystal."]}, "run_times": {"this_property": ["r²SCAN single point with band energies, 2 runs (9 atoms, 6×6×6 k-mesh): 19 s (bands at 20 k-points) and 24 s (bands at 35 k-points) on 4 vCPUs (Intel Xeon).", "r²SCAN single point with band energies, 5 runs (9 atoms, 6×6×6 k-mesh): from 13 s (bands at 195 k-points) to 28 s (bands at 320 k-points) on 16 vCPUs (Intel Xeon), summing to 1.7 min.", "BoltzTraP2, band interpolation and Boltzmann transport, 4 runs (9 atoms, 7 bands): from 3 s (20 irreducible k-points) to 4 s (195 irreducible k-points) on 4 vCPUs (Intel Xeon), summing to 14 s.", "Together these used 32 vCPU-minutes."]}}